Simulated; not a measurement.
{"formula": "CoSbS", "space_group": "Pbca", "property": "point defect", "of": {"defect": "F on S's site"}, "method": {"name": "HSE06 supercell at one k-point, with the atoms held where r²SCAN left them after a search in PBEsol, and corrected for its size", "program": "VASP 6.6.1, with our DFT code for the band gap and the permittivities, and pydefect 0.10.1 for the correction"}, "notes": ["Charges from +1 to −1 were calculated, in a supercell of 96 atoms whose images lie 11.8 Å apart. There, at one mean-value k-point, away from Γ, VASP relaxed 13 defect structures with PBEsol, and then, with r²SCAN, the best at each charge that the defect held. A relaxation stops, often at its first step in the second functional, once it is predicted to gain under 4 meV more in the first or 8 meV in the second, and that gain is counted. One that runs out of steps may have up to 50 meV left. The size correction (after Kumagai and Oba) uses a static permittivity of 25 to 29 by axis.", "VASP then ran HSE06 on three of the defect's structures and on the perfect cell, with the atoms held. Those are the states that were stable in r²SCAN or might become so, and the hybrid hasn't tested any other charge. The valence-band top is the perfect cell's highest level, moved by r²SCAN's step from its k-point to the true top, and the gap of 1.0 eV is HSE06's by our DFT code. These values leave out spin–orbit coupling, which hardly changes the ground state's gap."], "caution": "Some of these results are doubtful; see the notes after them.", "structure": {"cell": {"a": 5.845, "b": 5.924, "c": 11.669}, "sites": [["Co", "8c", 0.0152, 0.1801, 0.1401], ["Sb", "8c", 0.1297, 0.1916, 0.9305], ["S", "8c", 0.1254, 0.5563, 0.1859]], "relaxed_in": "r²SCAN", "starting_structure": "a calculated one from the Materials Project"}, "values": {"stable_charges": null, "transition_levels": null}, "ground_state": {"method": "r²SCAN", "program": "our DFT code", "energy_above_hull_meV_per_atom": 50, "magnetic_order": "none"}, "notes_on_the_results": {"notes": ["Its levels in HSE06 aren't settled, since not every run finished soundly.", "Counting from the valence-band top, the study from r²SCAN's energies, in the same gap, has (+1/−1) at 0.80 eV. Not all of that study's levels are settled.", "These further numbers aren't settled. HSE06 has only a state at a charge of +1, and so no level.", "The remaining notes are on the crystal's structure and ground state.", "The crystal lies 50 meV per atom above another structure of this formula, a measured one (COD 9004094) in space group Pbca too but with its atoms arranged differently.", "In r²SCAN, a gap as narrow as this crystal's is often half the real one, or less."], "on_the_method": {"known_error": "Twenty donors' levels were 0.13 eV from measured ones on average, but the eight deeper than 0.1 eV were 0.3 off and the worst 1.2."}}, "run_times": {"this_property": ["Our DFT code, r²SCAN single point (24 atoms, 24 k-points): 30 s on 4 vCPUs (Intel Xeon).", "Our DFT code, HSE06 single point with band energies (24 atoms, 75 k-points, bands at 8 k-points): 9.8 min on 32 vCPUs (Intel Xeon).", "Our DFT code, HSE06 single point (24 atoms, 75 k-points): 4.2 min on 32 vCPUs (Intel Xeon).", "Our DFT code, r²SCAN single point with band energies (24 atoms, 75 k-points, bands at 4 k-points): 44 s on 4 vCPUs (Intel Xeon).", "Our DFT code, r²SCAN DFPT Γ-point phonons, permittivity and Born charges with their ground state (24 atoms, 100 k-points, further k-points of its own for the field's response): 8.1 min on 16 vCPUs (Intel Xeon).", "pydefect, finite-size charge corrections, 14 runs: 2 to 4 s each on 4 vCPUs (AMD EPYC), summing to 37 s.", "Its runs, timed or not, include those on the perfect crystal, and the semilocal search for the defect's structures."]}}